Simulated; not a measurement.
{"formula": "YZr5Zn6", "space_group": "Immm", "property": "relaxed structure and formation energy", "method": {"name": "r²SCAN", "program": "dft", "known_error": "On alloys and other crystals with few anions or none in our tests, it missed measured formation enthalpies by 0.05 eV per atom and volumes by 1.5% on average. Its competing phases and elements may have used any of our builds. Put on one zero, their energies agreed within 0.13 meV per atom in nine of ten, but about one magnetic run in fifty ended in another state."}, "notes": ["A learned potential took the relaxation's first steps, and DFT finished it. No distortion of lower symmetry was looked for, except any that an order of spins or orbitals brings, so the crystal may be unstable against one.", "The hull is built from a list of measured and predicted phases of these elements, in the same method. Most of those were relaxed by a learned potential and then loosely by DFT, which in a few left the potential's cell as it was.", "In our tests the cohesive energies of 22 transition metals missed by 0.4 eV per atom on average, and a compound carries its elements' errors in proportion.", "The states at the Fermi level are averaged over about 0.1 eV.", "A label such as Zr1 counts that element's sites, in the structure's order.", "The formation energy is relative to hcp Y (ferromagnetic in r²SCAN, unlike the real metal; the moments lower that metal by about 40 meV per Y atom), ω-Zr (lower in r²SCAN than its usual form) and hcp Zn.", "Our list of phases has no other structure of this formula, so none was compared."], "values": {"formation_energy_eV_per_atom": -0.301, "energy_above_hull_meV_per_atom": 32, "cohesive_energy_eV_per_atom": 3.75, "band_gap_eV": 0.0, "states_at_fermi_level_per_eV_per_atom": 0.54, "unenhanced_sommerfeld_coefficient_mJ_per_K2_per_mol_of_atoms": 1.27, "density_g_per_cm3": 6.85, "volume_Å3_per_atom": 18.94, "magnetic_order": "none", "dimensions_of_bonding": 3, "is_polar": false, "nearest_neighbours_Å": {"Zr–Zn": 2.86, "Y–Zn": 2.95}, "neighbours": {"Y": "8 Zn (4 at 2.95 and 4 at 2.96 Å) and 6 Zr at 3.36 Å", "Zr1": "8 Zn (4 at 2.87 and 4 at 2.92 Å), 2 Y at 3.36 Å and 4 Zr at 3.37 Å", "Zr2": "8 Zn (2 at 2.88 and 6 at 2.89 Å) and 6 Zr (4 at 3.36 and 2 at 3.37 Å)", "Zr3": "8 Zn (2 at 2.86, 4 at 2.93 and 2 at 2.95 Å), 2 Y at 3.36 Å and 4 Zr at 3.36 Å", "Zn1": "6 Zr (2 at 2.87, 2 at 2.88 and 2 at 2.95 Å), 2 Y at 2.95 Å and 1 Zn at 3.21 Å", "Zn2": "7 Zr at 2.86 to 2.93 Å, 1 Y at 2.96 Å and 6 Zn at 3.28 to 3.43 Å"}, "lowest_mixture_of_other_formulas": [{"formula": "ZrZn", "space_group": "Pm-3m", "share_of_atoms": 0.833, "formation_energy_eV_per_atom": -0.322, "structure_is_from": "the Materials Project"}, {"formula": "YZn", "space_group": "Pm-3m", "share_of_atoms": 0.167, "formation_energy_eV_per_atom": -0.385, "structure_is_from": "the Materials Project"}], "energy_above_that_mixture_meV_per_atom": 32}, "structure": {"cell": {"a": 4.751, "b": 6.711, "c": 14.256}, "sites": [["Y", "2a", 0, 0, 0], ["Zr", "2d", 0.5, 0, 0.5], ["Zr", "4i", 0, 0, 0.3325], ["Zr", "4j", 0.5, 0, 0.1662], ["Zn", "4h", 0, 0.2389, 0.5], ["Zn", "8l", 0, 0.2554, 0.1696]], "relaxed_in": "r²SCAN", "before_relaxation": {"source": "a calculated one from the Alexandria database", "space_group": "Immm", "cell": {"a": 4.773, "b": 6.759, "c": 14.323}, "sites": [["Y", "2a", 0, 0, 0], ["Zr", "2d", 0.5, 0, 0.5], ["Zr", "4i", 0, 0, 0.3328], ["Zr", "4j", 0.5, 0, 0.1666], ["Zn", "4h", 0, 0.2402, 0.5], ["Zn", "8l", 0, 0.2547, 0.1693]]}}, "notes_on_the_results": {"notes": ["No lower state came from starting with parallel or opposed spins. The first, coarse run had moments, which died in the relaxation."]}, "run_times": {"relaxation_and_ground_state": ["The learned potential PET-MAD, first guess at the structure, which DFT may not use (12 atoms): 13 s on 4 vCPUs (Intel Xeon).", "r²SCAN single point, 8 runs (12 atoms): from 8 s (240 k-points, light settings) to 28 s (144 k-points, spin-polarised, light settings) on 4 vCPUs (AMD EPYC), summing to 2.1 min.", "r²SCAN single point, 4 runs: from 11 s (12 atoms, 432 k-points) to 38 s (24 atoms, 120 k-points, spin-polarised, light settings) on 16 vCPUs (Intel Xeon), summing to 1.9 min.", "r²SCAN relaxation, 2 runs (12 atoms, 200 k-points, spin-polarised, 5 steps): 30 to 31 s each on 16 vCPUs (Intel Xeon).", "r²SCAN single point with band energies (12 atoms, 192 k-points, bands at 175 k-points): 16 s on 16 vCPUs (Intel Xeon).", "Together these used 59 vCPU-minutes."]}}